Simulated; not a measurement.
{"formula": "RbCeCdS3", "space_group": "Cmcm", "property": "refractive index and optical absorption", "method": {"name": "r²SCAN+rVV10 by independent particles, moved to HSE06's gap, without excitons, local fields, phonons or spin–orbit coupling", "program": "dft", "known_error": "We have no test on magnets, and in our tests on 54 other crystals with direct gaps over 1.2 eV, it missed the refractive index measured below the gap by 3% on average."}, "notes": ["Spin–orbit coupling, which is left out, splits a partly filled f shell, and may change the gap and this spectrum markedly.", "The onsets share the error of HSE06's gap. We have no test on such magnets, and in our tests on 44 magnetic insulators of 3d metals HSE06 missed the measured gap by 0.7 eV on average.", "The remaining notes are on the crystal's structure and ground state.", "r²SCAN leaves the 4f electron of trivalent Ce at the Fermi level, which can make an insulator a metal. A partly filled 4f shell has several states in r²SCAN, and a calculation can end in one that is up to 0.1 eV per atom above the lowest.", "r²SCAN+rVV10 can choose the wrong magnetic order, or give one to a crystal that really has none."], "caution": "Some of these results are doubtful; see the notes after them.", "structure": {"cell": {"a": 4.253, "b": 14.464, "c": 11.062}, "sites": [["Rb", "4c", 0, 0.2578, 0.25], ["Ce", "4a", 0, 0, 0], ["Cd", "4c", 0, 0.539, 0.25], ["S", "4c", 0, 0.9367, 0.25], ["S", "8f", 0, 0.374, 0.5564]], "relaxed_in": "r²SCAN+rVV10", "starting_structure": "a calculated one from the Open Quantum Materials Database"}, "values": {"refractive_index_at_long_wavelengths": 2.01, "electronic_permittivity": 4.04, "refractive_index_at_589_nm": 2.06, "refractive_index_at_589_nm_by_polarisation": {"along a": 2.1, "along b": 1.99, "along c": 2.08}, "birefringence_at_long_wavelengths": 0.096, "birefringence_at_589_nm": 0.107, "abbe_number": 29, "onset_of_direct_absorption_at_1_per_μm_eV": 3.41, "onset_above_band_gap_eV": 0.03, "onset_of_direct_absorption_at_10_per_μm_eV": 5.45, "direct_absorption_at_589_nm_per_μm": 0, "efficiency_of_an_ideal_solar_cell_0.5_μm_thick_by_direct_absorption_percent": 0.5}, "ground_state": {"method": "r²SCAN+rVV10", "program": "dft", "energy_above_hull_meV_per_atom": 29, "magnetic_order": "antiferromagnetic"}, "notes_on_the_results": {"notes": ["Every transition is moved up by 2.29 eV, which makes the least direct gap 3.38 eV, as in HSE06. That is also its band gap.", "The transition across r²SCAN+rVV10's least direct gap is forbidden or nearly so: its Kane energy 2|p|²/m is under 0.01 eV. No transition at that point up to 3.0 eV higher has a mean Kane energy of 1 eV.", "Some polarisation reaches 1 per μm at 3.39 eV, but from 3.49 to 3.85 eV none does, and only at 4.09 eV do they all. By axis, it is first reached at 3.41 eV along a, 4.09 eV along b and 3.39 eV along c. In between, the strongest absorption falls back to 0.03 per μm, at 3.59 eV.", "Up to 10 eV, the mean ε₂, smoothed by 0.1 eV, has peaks of 0.18 at 4.1 eV and 7.1 at 7.0 eV.", "The shift exceeds the gap that it corrects, so the strength of the absorption near the edge is uncertain. Where that absorption is strong, the index is uncertain too, even at long wavelengths. In a magnet one shift for all transitions is crude, and those within an ion's own shell, which colour many such crystals, are missing. r²SCAN+rVV10 misplaces the f levels of Ce, so the transitions from or to them are unreliable.", "A weaker band lies below the main absorption, and the onset at 1 per μm may be either's.", "The remaining notes are on the crystal's structure and ground state.", "Beside the open 4f shell of trivalent Ce, the gap in r²SCAN+rVV10 usually opens at the 4f levels, and one of this size was typically a third of HSE06's in our tests."]}, "run_times": {"this_property": ["HSE06 single point with band energies (24 atoms, 12 k-points, bands at 6 k-points, spin-polarised): 13 min on 32 vCPUs (Intel Xeon).", "r²SCAN+rVV10 single point with independent-particle optics, 2 runs (24 atoms, 72 k-points, spin-polarised): 58 s (1 k-point for the optics, 85 empty bands) and 79 min (169 empty bands, k·p interpolation between the k-points) on 16 vCPUs.", "Together these used 28 vCPU-hours."]}}